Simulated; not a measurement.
{"formula": "BPO4", "space_group": "I-4", "property": "the electronic and static permittivities, Born charges and optical vibrations at Γ", "method": {"name": "a repeat of the dielectric response, starting from the crystal as relaxed in r²SCAN", "program": "VASP 6.6.1", "run_in": "r²SCAN", "the_first_calculation_was_run_in": "r²SCAN", "as_run": ["VASP calculated the response to a field from finite fields, and the vibrations at Γ from displacements in r²SCAN, for the crystal as our DFT code relaxed it."], "by_quantity": ["birefringence: r²SCAN, of the electrons alone, at long wavelengths; in size", "refractive index: r²SCAN, of the electrons alone, at long wavelengths"], "the_first_calculation_in_general": "Perturbation theory gives the electronic permittivity and, except in most magnets, the Born charges. Where it can't take the ground state's functional, another stands in. Harmonic vibrations give the ions' part. Against measurements, r²SCAN's electronic permittivity was typically 5% off (HSE06's 2%), at worst 31% high or 66% low, and the top frequency 3%. Across 120 crystals, r²SCAN's static permittivity was typically 4% off below 20, and 21% above. Our DFT code gives the electrons' response and force constants. A repeat uses VASP. Our own scripts take slopes where runs give only forces or Berry phases, impose symmetry and sum rules, find the modes, and apply Gonze and Lee's formulas.", "caveats": ["VASP's response to a field is on a fixed k-mesh, and unlike our DFT code's has no test of its own error."]}, "notes": ["VASP calculated the response to a field from finite fields, and the vibrations at Γ from displacements in r²SCAN, for the crystal as our DFT code relaxed it.", "VASP's response to a field is on a fixed k-mesh, and unlike our DFT code's has no test of its own error. We set its finite fields up to 2.5 times as strong as those from which VASP warns of tunnelling."], "values": {"electronic_permittivity": 2.53, "static_permittivity": 4.8, "refractive_index": 1.591, "birefringence": 0.007, "lowest_optical_vibration_at_Γ_in_cm⁻¹": 239, "highest_vibration_at_Γ_without_the_longitudinal_shift_in_cm⁻¹": 1123, "highest_vibration_at_Γ_with_the_longitudinal_shift_in_cm⁻¹": 1268}, "structure": {"cell": {"a": 4.352, "c": 6.659}, "sites": [["B", "2a", 0, 0, 0], ["P", "2c", 0, 0.5, 0.25], ["O", "8g", 0.1387, 0.2414, 0.1231]], "relaxed_in": "r²SCAN", "starting_structure": "a measured one from the Crystallography Open Database"}, "notes_on_the_results": {"notes": ["Electronic permittivity ε∞, with the ions held: 2.52 in the plane of a and b and 2.54 along c, with a mean of 2.53. Well below the gap and above the vibrations, the mean gives a refractive index of 1.591, and the birefringence is 0.007, with the higher index for a field along c.", "Born charges in e, as means over directions: B +2.80, P +3.76, O −1.64 (principal values −2.85, −1.09 and −0.97).", "Static permittivity, with the ions free and the cell held: 4.66 in the plane of a and b and 5.15 along c, with a mean of 4.82. Of the 2.29 that the ions add to the mean, 0.50 comes from the vibration at 914 cm⁻¹ (kinetic energy 75% B and 18% O), 0.44 from that at 618 cm⁻¹ (55% O, 30% P and 15% B) and 0.40 from that at 1071 cm⁻¹ (68% O and 32% P). The lowest vibration that adds 0.1 or more is at 538 cm⁻¹ (68% O and 28% P), and adds 0.38. The polar vibrations' mean frequency, weighted by what each adds and taken over inverse squares, is 742 cm⁻¹. That leaves out those under 538 cm⁻¹, which together add only 0.08.", "Optical vibrations at Γ, without the longitudinal shift, in cm⁻¹: 239* (×2), 459, 481, 538*, 602*, 618* (×2), 900*, 914* (×2), 1049*, 1071* (×2), 1123. Those marked * are infrared-active. The lowest one's kinetic energy is 98% O, and the highest one's 100% O. With the field that a long polar wave brings, the highest frequency in any direction is 1268 cm⁻¹, and that vibration's kinetic energy is 57% O, 25% P and 18% B."]}, "run_times": {"this_calculation": ["VASP, r²SCAN finite-field permittivity and Born charges with their ground state (6 atoms, 5×5×5 k-mesh): 10 min on 16 vCPUs (AMD EPYC).", "VASP, r²SCAN forces in one displaced cell for Γ phonons, 10 runs (6 atoms, 144 k-points): 20 to 39 s each on 16 vCPUs, summing to 4.3 min.", "Together these used 3.9 vCPU-hours."]}}